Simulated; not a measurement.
{"material": "Pmn2₁ WTe₂(001) on I4/mmm PbF₄(001)", "family": "metals on semiconductors and insulators", "design": {"substrate": "PbF4", "film": "WTe2", "fit": 1}, "method": "One abrupt interface between two stoichiometric slabs in vacuum, at 0 K, with the film strained to the substrate. Indices are on the axes of each space group's standard setting. Each crystal was relaxed beforehand in r²SCAN+rVV10 in VASP. The learned potential PET-MAD ranked its faces and endings, and with D3 chose the arrangement, and but for magnetic metals and some other magnets set the film's thinning and inner displacements and each slab's far face, which DFT holds as they are. r²SCAN+rVV10 in our DFT code (PAW, 480 eV, dipole correction) relaxed up to 6 Å on each side of the interface, and the same atoms of each slab alone, for up to three pairs of endings. The values are those of the pair with the highest work of separation less the cost of its two cuts, which is the potential's less what the bare slabs gain in DFT. Band edges are those of the unstrained bulk crystals in HSE06, plus any spin–orbit shift from r²SCAN in VASP, lined up by the atoms' potentials in each slab's middle, and followed to the interface along any field there.", "check_against_measurements": {"summary": "The barriers were compared with published measurements on 249 pairs, whatever face was measured and with a pair's two barriers related by its measured gap, and were 0.45 eV off for electrons and 0.53 for holes (root mean square), with the largest misses on wide gaps. Their differences between two substrates under one metal beat predicting none, though for electrons only narrowly without the gaps of over 5 eV, but those between two metals on one substrate didn't: they were 0.44 eV off against 0.38, though 70% of those measured at 0.2 eV or more had the right sign. The works were compared with those of 62 pairs, mostly from liquid drops on ceramics or glass and then raised by 28% (the median by which the solid metals' calculated surface energies exceed their liquids' measured surface tensions), and were 0.76 J/m² too high on average, most of all on nitrides, SiC and diamond, and their differences were worse than predicting none (1.04 against 0.54 J/m²). The dipole is unchecked. Where two metals' barriers were calculated to differ by 0.65 eV or more, the measured difference was typically a third of that, so a ranking of metals is the calculation's, and may not hold in real contacts. The 25 electron barriers that were calculated at 0.6 eV or less, with 1.5 eV or more for holes, were 0.5 eV too low on average. About a fifth of the library was added after this comparison: most of its magnets, ordered alloys and semimetals, every crystal of over 24 atoms, and those with Pr, Nd or a noble gas. Eleven electron barriers with those metals, seven of them Cr's, were then 0.77 eV off, or 0.43 without Cr on BN, which was 2.2 eV too low. Three more were stopped unfinished.", "properties": {"electron barrier": {"bar": "missed, with an error in a change of substrate of 0.63 eV, against a bar of 0.40 and 1.31 for predicting no change", "least_change_taken_as_resolved": "0.65 eV"}, "hole barrier": {"bar": "missed, with an error in a change of substrate of 0.80 eV, against a bar of 0.40 and 1.71 for predicting no change", "least_change_taken_as_resolved": "0.8 eV"}}, "failed": {"a barrier's change between two metals on one substrate": "an error of 0.44 eV, against a bar of 0.40 and 0.38 for predicting no change", "work of separation": "an error in a change of 1.04 J/m², against a bar of 0.45 and 0.54 for predicting no change"}}, "known_limit": "Against measurements of liquid metals on crystals with a gap, this method's works of separation did worse than predicting no change. They are those of ideal, clean faces, and can be many times the measured ones, above all on diamond, SiC and nitrides. Our DFT code often warns that a k-mesh, which is shifted off Γ, lacks the crystal's symmetry. For 107 bulk crystals with that warning, the HSE06 gaps were within 0.1 eV of VASP's. Its effect on the slabs is untested.", "warnings": ["Nothing tests how far the two crystals would react in time, or whether this interface could be grown. Other faces, endings or oxygen contents can give very different values."], "caution": "Some of these results are doubtful; see the notes after them.", "substrate": {"formula": "PbF4", "space_group": "I4/mmm", "lattice_lengths_A": [4.281, 4.281, 7.691], "face": "(001)", "cells_in_the_ending": 1, "outer_planes_before_relaxing": "F, PbF₂ at 2.0 Å", "on_the_relaxed_bare_face": "each element's outermost atom lies at a depth of 0.0 Å for F and 2.0 Å for Pb", "hse06_gap_eV": 3.76, "r2scan_rvv10_gap_without_spin_orbit_coupling_eV": 2.58, "spin_orbit_coupling_included": true, "bare_ionisation_energy_eV": 12.17, "bare_electron_affinity_eV": 8.41}, "film": {"formula": "WTe2", "space_group": "Pmn2_1", "lattice_lengths_A": [3.497, 6.279, 14.387], "face": "(001)", "cells_in_the_ending": 1, "outer_planes_before_relaxing": "Te, Te at 0.6 Å, W₂ at 2.1 Å", "on_the_relaxed_bare_face": "each element's outermost atom lies at a depth of 0.0 Å for Te and 2.0 Å for W", "note": "The lattice lengths are the unstrained crystal's, and the bare levels the strained film's.", "bare_work_function_eV": 4.68}, "fit": "5 cells of WTe₂(001) on 6 of PbF₄(001), with [210] along [120], in 109.9 Å² and 210 atoms; the film is strained by +2.0% and −1.8% in the plane and +0.1% along its normal", "values": {"electron_barrier_eV": -0.01, "hole_barrier_eV": 3.77, "work_of_separation_J_per_m2": 0.55, "shortest_distance_across_A": 2.78, "interface_dipole_eV": -3.72}, "standard_errors": {"electron_barrier_eV": 0.2, "hole_barrier_eV": 0.2, "interface_dipole_eV": 0.2}, "definitions": {"electron_barrier_eV": "The substrate's conduction edge less the Fermi level.", "hole_barrier_eV": "The Fermi level less the substrate's valence edge.", "work_of_separation_J_per_m2": "The energy to part the interface into two relaxed slabs, with the film still strained.", "shortest_distance_across_A": "The shortest distance between an atom of the substrate and one of the film.", "interface_dipole_eV": "How far joining raises the film's levels against the substrate's, from where a common vacuum level puts them.", "standard_errors": "Rough allowances for tied endings, a field in a slab, charge in r²SCAN's bands or a semimetal's gap on the k-mesh. They aren't statistical, and leave out the method's own error."}, "search": ["the learned potential PET-MAD, with D3's dispersion, relaxed 32 placings, and has a work of separation of 0.62 J/m² for this one", "PbF₄ ends, before relaxing and in one cell of its face, in F, PbF₂ at 2.0 Å", "WTe₂ ends, before relaxing and in one cell of its face, in Te, Te at 0.6 Å, W₂ at 2.1 Å"], "other_endings": [], "bonding": "shortest distance across 2.78 Å (Te–F, the film's atom first); contacts within 1.17 times their covalent radii and 0.7 Å of both atoms' shortest: none", "structure": {"cell_A": [[4.281, 8.561, 0.0], [-8.561, 8.561, 0.0], [0.0, 0.0, 46.08]], "symbols": "F Pb F F F F Pb F F F F Pb F F F F Pb F F F F Pb F F F F Pb F F F F Pb F F F F Pb F F F F Pb F F F F Pb F F F F Pb F F F F Pb F F F F Pb F F F F Pb F F F F Pb F F F F Pb F F F F Pb F F F F Pb F F F F Pb F F F F Pb F F F F Pb F F F F Pb F F F F Pb F F F F Pb F F F F Pb F F F F Pb F F F F Pb F F F F Pb F F F F Pb F F F F Pb F F F Te Te W W Te Te Te Te W W Te Te Te Te W W Te Te Te Te W W Te Te Te Te W W Te Te Te Te W W Te Te Te Te W W Te Te Te Te W W Te Te Te Te W W Te Te Te Te W W Te Te", "substrate_atoms": 150, "positions_from_the_learned_potential_A": [[-0.01, 12.85, 6.63], [-0.0, 12.84, 8.58], [-4.29, 6.42, 8.54], [-2.14, 4.28, 8.54], [-2.14, 6.42, 10.61], [0.0, 8.57, 10.55], [-2.14, 6.42, 12.58], [-2.14, 4.28, 12.58], [-4.28, 6.42, 12.58], [-4.28, 4.28, 14.44], [-2.14, 6.42, 14.56], [-4.28, 4.28, 16.42], [-4.28, 6.42, 16.42], [-2.14, 4.28, 16.42], [-2.14, 6.42, 18.29], [-0.0, 8.56, 18.4], [-2.14, 6.42, 20.27], [-2.14, 4.28, 20.27], [-4.28, 6.42, 20.27], [-4.34, 4.36, 22.06], [-2.14, 6.43, 22.28], [-4.25, 4.41, 24.03], [-4.27, 6.53, 24.37], [-2.11, 4.32, 24.09], [0.1, 8.73, 25.95], [-4.29, 8.56, 6.63], [-4.28, 8.56, 8.58], [-4.29, 10.7, 8.54], [-2.14, 8.56, 8.54], [-2.14, 10.7, 10.61], [-4.28, 4.29, 10.55], [-2.14, 10.7, 12.58], [-2.14, 8.56, 12.58], [-4.28, 10.7, 12.58], [-4.28, 8.56, 14.44], [-2.14, 10.7, 14.56], [-4.28, 8.56, 16.42], [-4.28, 10.7, 16.42], [-2.14, 8.56, 16.42], [-2.14, 10.7, 18.29], [-0.0, 12.84, 18.4], [-2.14, 10.7, 20.27], [-2.14, 8.56, 20.27], [-4.28, 10.7, 20.27], [-4.3, 8.63, 22.15], [-2.14, 10.69, 22.28], [-4.19, 8.69, 24.12], [-4.25, 10.83, 24.46], [-2.05, 8.62, 24.25], [-4.03, 4.32, 26.04], [-4.29, 12.85, 6.63], [-4.28, 12.84, 8.58], [-4.29, 14.98, 8.54], [-2.14, 12.84, 8.54], [-6.42, 6.42, 10.61], [-4.28, 8.57, 10.55], [-6.42, 6.42, 12.58], [-2.14, 12.84, 12.58], [-4.28, 14.98, 12.58], [-4.28, 12.84, 14.44], [-2.14, 14.98, 14.56], [-4.28, 12.84, 16.42], [-4.28, 14.98, 16.42], [-2.14, 12.84, 16.42], [-6.42, 6.42, 18.29], [-4.28, 8.56, 18.4], [-6.42, 6.42, 20.27], [-2.14, 12.84, 20.27], [-4.28, 14.98, 20.27], [-4.27, 12.88, 22.21], [-6.41, 6.43, 22.28], [-4.25, 12.98, 24.18], [-4.23, 15.12, 24.36], [-2.09, 12.93, 24.46], [-4.05, 8.65, 26.15], [4.27, 8.56, 6.63], [4.28, 8.56, 8.58], [-0.01, 2.14, 8.54], [-6.43, 8.56, 8.54], [-6.42, 10.7, 10.61], [-4.28, 12.85, 10.55], [-6.42, 10.7, 12.58], [-6.42, 8.56, 12.58], [0.0, 2.14, 12.58], [-8.56, 8.56, 14.44], [-6.42, 10.7, 14.56], [0.0, 0.0, 16.42], [0.0, 2.14, 16.42], [-6.42, 8.56, 16.42], [-6.42, 10.7, 18.29], [-4.28, 12.84, 18.4], [-6.42, 10.7, 20.27], [-6.42, 8.56, 20.27], [-0.0, 2.14, 20.27], [-8.47, 8.64, 22.14], [-6.42, 10.71, 22.28], [-8.48, 8.71, 24.11], [0.08, 2.29, 24.41], [-6.34, 8.67, 24.48], [-4.26, 13.04, 26.22], [-0.01, 4.28, 6.63], [-0.0, 4.28, 8.58], [-0.01, 6.42, 8.54], [2.14, 4.28, 8.54], [2.14, 6.42, 10.61], [0.0, 0.0, 10.55], [2.14, 6.42, 12.58], [2.14, 4.28, 12.58], [-0.0, 6.42, 12.58], [0.0, 4.28, 14.44], [2.14, 6.42, 14.56], [-0.0, 4.28, 16.42], [-0.0, 6.42, 16.42], [2.14, 4.28, 16.42], [2.14, 6.42, 18.29], [4.28, 8.56, 18.4], [2.14, 6.42, 20.27], [2.14, 4.28, 20.27], [0.0, 6.42, 20.27], [0.09, 4.29, 22.07], [2.14, 6.43, 22.28], [0.03, 4.43, 24.03], [0.07, 6.56, 24.23], [2.15, 4.38, 24.47], [-0.02, 0.12, 26.14], [-0.01, 8.56, 6.63], [-0.0, 8.56, 8.58], [-0.01, 10.7, 8.54], [2.14, 8.56, 8.54], [-2.14, 2.14, 10.61], [0.0, 4.29, 10.55], [-2.14, 2.14, 12.58], [2.14, 8.56, 12.58], [0.0, 10.7, 12.58], [0.0, 8.56, 14.44], [2.14, 10.7, 14.56], [-0.0, 8.56, 16.42], [0.0, 10.7, 16.42], [2.14, 8.56, 16.42], [-2.14, 2.14, 18.29], [-0.0, 4.28, 18.4], [-2.14, 2.14, 20.27], [2.14, 8.56, 20.27], [0.0, 10.7, 20.27], [0.02, 8.59, 21.97], [2.12, 10.67, 22.28], [0.09, 8.7, 23.93], [-0.01, 10.82, 24.24], [2.21, 8.66, 24.26], [-0.21, 4.55, 26.04], [-1.26, 2.89, 39.45], [-0.38, 12.32, 38.85], [-2.28, 4.46, 37.48], [0.27, 3.37, 37.27], [0.94, 10.93, 35.91], [-0.75, 4.94, 35.29], [0.18, 12.53, 32.36], [-0.71, 3.12, 31.76], [1.21, 10.98, 30.36], [-1.36, 11.96, 30.18], [-2.02, 4.47, 28.76], [-0.33, 10.53, 28.16], [3.87, 8.03, 39.45], [0.48, 8.89, 38.85], [2.86, 9.6, 37.48], [-7.44, 8.51, 37.27], [1.79, 7.5, 35.91], [0.11, 1.52, 35.29], [0.98, 9.16, 32.37], [-4.17, 16.88, 31.75], [1.99, 7.7, 30.37], [-0.58, 8.77, 30.17], [3.08, 9.67, 28.74], [0.44, 7.04, 28.28], [-3.83, 13.17, 39.45], [1.33, 5.47, 38.85], [-4.85, 14.74, 37.48], [-2.3, 13.65, 37.27], [-5.91, 12.64, 35.91], [-3.32, 15.22, 35.29], [1.95, 5.73, 32.26], [-3.23, 13.42, 31.68], [-5.58, 12.59, 30.35], [0.41, 5.07, 30.15], [-4.65, 14.83, 28.87], [1.46, 3.62, 28.16], [-2.98, 9.74, 39.45], [-6.37, 10.6, 38.85], [-3.99, 11.31, 37.48], [-1.44, 10.22, 37.27], [-5.06, 9.21, 35.91], [-2.46, 11.79, 35.29], [-5.84, 10.84, 32.39], [-2.45, 10.0, 31.81], [-4.81, 9.38, 30.37], [-7.38, 10.37, 30.17], [-3.72, 11.33, 28.71], [-6.34, 8.84, 28.18], [-2.12, 6.32, 39.45], [-5.52, 7.18, 38.85], [-3.14, 7.89, 37.48], [-0.59, 6.8, 37.27], [-4.2, 5.79, 35.91], [-1.61, 8.37, 35.29], [-4.9, 7.43, 32.28], [-1.53, 6.53, 31.62], [-3.94, 5.74, 30.35], [-6.53, 7.08, 30.18], [-2.95, 7.94, 28.84], [-1.31, 13.93, 28.28]], "relaxed_positions_A": [[-0.01, 12.85, 6.63], [-0.0, 12.84, 8.58], [-4.29, 6.42, 8.54], [-2.14, 4.28, 8.54], [-2.14, 6.42, 10.61], [0.0, 8.57, 10.55], [-2.14, 6.42, 12.58], [-2.14, 4.28, 12.58], [-4.28, 6.42, 12.58], [-4.28, 4.28, 14.44], [-2.14, 6.42, 14.56], [-4.28, 4.28, 16.42], [-4.28, 6.42, 16.42], [-2.14, 4.28, 16.42], [-2.14, 6.42, 18.29], [0.0, 8.56, 18.4], [-2.14, 6.42, 20.27], [-2.14, 4.28, 20.27], [-4.28, 6.42, 20.27], [-4.34, 4.32, 22.02], [-2.14, 6.43, 22.26], [-4.24, 4.33, 24.0], [-4.31, 6.44, 24.32], [-2.11, 4.28, 23.94], [-0.02, 8.7, 25.9], [-4.29, 8.56, 6.63], [-4.28, 8.56, 8.58], [-4.29, 10.7, 8.54], [-2.14, 8.56, 8.54], [-2.14, 10.7, 10.61], [-4.28, 4.29, 10.55], [-2.14, 10.7, 12.58], [-2.14, 8.56, 12.58], [-4.28, 10.7, 12.58], [-4.28, 8.56, 14.44], [-2.14, 10.7, 14.56], [-4.28, 8.56, 16.42], [-4.28, 10.7, 16.42], [-2.14, 8.56, 16.42], [-2.14, 10.7, 18.29], [0.0, 12.84, 18.4], [-2.14, 10.7, 20.27], [-2.14, 8.56, 20.27], [-4.28, 10.7, 20.27], [-4.33, 8.57, 22.1], [-2.15, 10.7, 22.26], [-4.23, 8.61, 24.1], [-4.28, 10.75, 24.4], [-2.07, 8.56, 24.1], [-3.93, 4.2, 26.02], [-4.29, 12.85, 6.63], [-4.28, 12.84, 8.58], [-4.29, 14.98, 8.54], [-2.14, 12.84, 8.54], [-6.42, 6.42, 10.61], [-4.28, 8.57, 10.55], [-6.42, 6.42, 12.58], [-2.14, 12.84, 12.58], [-4.28, 14.98, 12.58], [-4.28, 12.84, 14.44], [-2.14, 14.98, 14.56], [-4.28, 12.84, 16.42], [-4.28, 14.98, 16.42], [-2.14, 12.84, 16.42], [-6.42, 6.42, 18.29], [-4.28, 8.56, 18.4], [-6.42, 6.42, 20.27], [-2.14, 12.84, 20.27], [-4.28, 14.98, 20.27], [-4.28, 12.85, 22.17], [-6.42, 6.42, 22.26], [-4.24, 12.9, 24.17], [-4.24, 15.05, 24.34], [-2.06, 12.87, 24.41], [-3.99, 8.53, 26.14], [4.27, 8.56, 6.63], [4.28, 8.56, 8.58], [-0.01, 2.14, 8.54], [-6.43, 8.56, 8.54], [-6.42, 10.7, 10.61], [-4.28, 12.85, 10.55], [-6.42, 10.7, 12.58], [-6.42, 8.56, 12.58], [0.0, 2.14, 12.58], [-8.56, 8.56, 14.44], [-6.42, 10.7, 14.56], [0.0, 0.0, 16.42], [0.0, 2.14, 16.42], [-6.42, 8.56, 16.42], [-6.42, 10.7, 18.29], [-4.28, 12.84, 18.4], [-6.42, 10.7, 20.27], [-6.42, 8.56, 20.27], [0.0, 2.14, 20.27], [-8.51, 8.61, 22.12], [-6.41, 10.7, 22.27], [-8.52, 8.64, 24.12], [0.09, 2.23, 24.38], [-6.38, 8.61, 24.49], [-4.17, 12.93, 26.24], [-0.01, 4.28, 6.63], [-0.0, 4.28, 8.58], [-0.01, 6.42, 8.54], [2.14, 4.28, 8.54], [2.14, 6.42, 10.61], [0.0, 0.0, 10.55], [2.14, 6.42, 12.58], [2.14, 4.28, 12.58], [0.0, 6.42, 12.58], [0.0, 4.28, 14.44], [2.14, 6.42, 14.56], [0.0, 4.28, 16.42], [0.0, 6.42, 16.42], [2.14, 4.28, 16.42], [2.14, 6.42, 18.29], [4.28, 8.56, 18.4], [2.14, 6.42, 20.27], [2.14, 4.28, 20.27], [0.0, 6.42, 20.27], [0.1, 4.27, 22.03], [2.14, 6.43, 22.26], [0.03, 4.36, 24.02], [0.08, 6.5, 24.17], [2.14, 4.35, 24.48], [-0.1, 0.05, 26.18], [-0.01, 8.56, 6.63], [-0.0, 8.56, 8.58], [-0.01, 10.7, 8.54], [2.14, 8.56, 8.54], [-2.14, 2.14, 10.61], [0.0, 4.29, 10.55], [-2.14, 2.14, 12.58], [2.14, 8.56, 12.58], [0.0, 10.7, 12.58], [0.0, 8.56, 14.44], [2.14, 10.7, 14.56], [0.0, 8.56, 16.42], [0.0, 10.7, 16.42], [2.14, 8.56, 16.42], [-2.14, 2.14, 18.29], [0.0, 4.28, 18.4], [-2.14, 2.14, 20.27], [2.14, 8.56, 20.27], [0.0, 10.7, 20.27], [0.02, 8.56, 21.88], [2.13, 10.67, 22.26], [0.05, 8.63, 23.86], [-0.03, 10.75, 24.13], [2.16, 8.62, 24.2], [-0.34, 4.5, 26.03], [-1.36, 2.86, 39.32], [-0.48, 12.29, 38.72], [-2.38, 4.43, 37.35], [0.17, 3.34, 37.14], [0.84, 10.9, 35.78], [-0.85, 4.91, 35.16], [0.17, 12.58, 32.21], [-0.72, 3.12, 31.58], [1.17, 11.01, 30.25], [-1.37, 12.1, 30.02], [-2.02, 4.53, 28.68], [-0.36, 10.52, 28.05], [3.78, 8.0, 39.32], [0.38, 8.86, 38.72], [2.76, 9.57, 37.35], [-7.54, 8.48, 37.14], [1.69, 7.47, 35.78], [0.01, 1.49, 35.16], [1.02, 9.15, 32.21], [-4.15, 16.82, 31.59], [2.04, 7.57, 30.26], [-0.49, 8.65, 30.01], [3.1, 9.67, 28.69], [0.52, 7.04, 28.06], [-3.93, 13.14, 39.32], [1.24, 5.44, 38.72], [-4.95, 14.71, 37.35], [-2.4, 13.62, 37.14], [-6.01, 12.61, 35.78], [-3.41, 15.19, 35.16], [1.89, 5.72, 32.23], [-3.28, 13.41, 31.58], [-5.65, 12.7, 30.27], [0.37, 5.19, 30.04], [-4.61, 14.81, 28.68], [1.4, 3.64, 28.07], [-3.07, 9.71, 39.32], [-6.47, 10.57, 38.72], [-4.09, 11.28, 37.35], [-1.54, 10.19, 37.14], [-5.15, 9.18, 35.78], [-2.56, 11.76, 35.16], [-5.81, 10.85, 32.24], [-2.41, 9.98, 31.55], [-4.81, 9.28, 30.26], [-7.35, 10.36, 30.04], [-3.76, 11.38, 28.68], [-6.34, 8.81, 28.06], [-2.22, 6.29, 39.32], [-5.61, 7.15, 38.72], [-3.23, 7.86, 37.35], [-0.69, 6.77, 37.14], [-4.3, 5.76, 35.78], [-1.7, 8.34, 35.16], [-4.95, 7.43, 32.22], [-1.56, 6.55, 31.55], [-3.96, 5.86, 30.23], [-6.51, 6.96, 30.04], [-2.89, 7.97, 28.69], [-1.24, 13.96, 28.05]], "largest_force_eV_per_A": 0.063}, "notes_on_the_results": {"warnings": ["The Fermi level has reached r²SCAN's own conduction band, whose carriers hold it back, so the barriers are less sure. The edges are read just behind the relaxed atoms.", "A negative barrier's size isn't reliable, since the edges were corrected after the charge had settled, and the k-mesh misses the band's extremum. It means that there is little or no barrier, and that the other is about the gap.", "WTe₂ has few states at its Fermi level, which its faces, strain or doping can therefore move, and it's calculated without spin–orbit coupling.", "The calculated cell of PbF₄ differs in shape from its measured one by over 5%, so the fit and the strains may not be the real crystal's."]}, "run_times": ["structure search with the learned potential PET-MAD and D3 (210 atoms): 603 s on 16 vCPUs (AMD EPYC).", "r²SCAN+rVV10 potentials and edges of a bulk crystal in our DFT code (5 atoms): 5 s on 16 vCPUs (AMD EPYC).", "HSE06 band edges of a bulk crystal in our DFT code (5 atoms): 6 s on 16 vCPUs (AMD EPYC).", "r²SCAN+rVV10 relaxation of a slab in our DFT code, 3 runs (60 to 210 atoms): 146 to 1,779 s each on 16 vCPUs (Intel Xeon).", "r²SCAN+rVV10 single point of a slab in our DFT code, 2 runs (150 to 210 atoms): 158 to 406 s each on 60 vCPUs (AMD EPYC, Intel Xeon).", "r²SCAN+rVV10 single point of a slab in our DFT code (60 atoms): 121 s on 16 vCPUs (Intel Xeon)."]}